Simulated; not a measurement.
{"formula": "C6H12FeN8O8", "space_group": "P-1", "property": "Mössbauer parameters", "of": {"nucleus": "57Fe"}, "method": {"name": "r²SCAN+rVV10", "program": "dft", "known_error": "In our tests its isomer shifts missed 37 measured ones by 0.07 mm/s on average, and its splittings were typically a quarter off, but far more in FeSi, FeP and FeSe and where d orbitals are nearly degenerate."}, "notes": ["The parameters are for atoms at rest. Velocities are for the γ ray of 14.41 keV. The splitting has the sign of eQVzz, for the excited level's tabulated quadrupole moment Q of +160 mb (Stone, IAEA, INDC(NDS)-0833, 2021).", "The isomer shift is against α-iron, at room temperature, from the density at the nucleus by a straight line that is fitted to the measured shifts of 37 sites.", "The remaining notes are on the crystal's structure and ground state.", "The gap in r²SCAN+rVV10 is typically 20 to 30% too narrow, by our tests."], "caution": "The crystal's structure or ground state is in some doubt; see the notes after the results.", "values": {"sites": {"Fe": {"isomer_shift_mm_per_s": 0.38, "quadrupole_splitting_mm_per_s": 0.84, "Vzz_1e21_V_per_m2": 4.96, "asymmetry": 0.29, "Vzz_axis": "at 71° to its shortest bond (to N)"}}}, "structure": {"cell": {"a": 6.52, "b": 6.706, "c": 8.409, "alpha": 109.97, "beta": 89.68, "gamma": 107.39}, "sites": [["Fe", "1a", 0, 0, 0], ["C", "2i", 0.1384, 0.6901, 0.1041], ["C", "2i", 0.1464, 0.4863, 0.1027], ["C", "2i", 0.1182, 0.2045, 0.3826], ["O", "2i", 0.3194, 0.6101, 0.5243], ["O", "2i", 0.3126, 0.0683, 0.9848], ["O", "2i", 0.3615, 0.5623, 0.7654], ["O", "2i", 0.4199, 0.068, 0.6873], ["N", "2i", 0.0072, 0.2929, -0.0015], ["N", "2i", 0.0575, 0.1221, 0.2381], ["N", "2i", 0.1782, 0.2709, 0.5456], ["N", "2i", 0.2906, 0.4911, 0.6139], ["H", "2i", 0.2532, 0.8417, 0.189], ["H", "2i", 0.266, 0.4804, 0.188], ["H", "2i", 0.3584, 0.0798, 0.8732], ["H", "2i", 0.3258, 0.1246, 0.6366], ["H", "2i", 0.3837, 0.9087, 0.6206], ["H", "2i", 0.4157, 0.1856, 0.0767]], "relaxed_in": "r²SCAN+rVV10", "starting_structure": "a measured one from the Crystallography Open Database"}, "ground_state": {"method": "r²SCAN+rVV10", "program": "dft", "energy_above_hull_meV_per_atom": 387, "magnetic_order": "none"}, "notes_on_the_results": {"notes": ["By Löwdin's projections, Fe's d orbitals hold 6.55 electrons, and dxy + dx²−y² − (dxz + dyz)/2 − dz² is +0.07, with z along the axis of Vzz. These counts move charge from anions to cations, so they compare only between sites with like neighbours, and to about 0.03 electron. A positive imbalance makes Vzz more positive, but uneven p orbitals, which aren't counted, often outweigh it.", "The remaining notes are on the crystal's structure and ground state.", "Its volume ends 12% smaller and its cell's b ends 7% shorter than in the measured structure from which it began. The calculation leaves out thermal and zero-point expansion.", "An atom of Fe has a shortest bond of 1.88 Å, against 2.08 in the starting structure. So it may have ended in a lower spin state than the real crystal's, and then the structure, moments and gap aren't the real one's."]}, "run_times": {"this_property": ["r²SCAN+rVV10 single point with electric field gradients (35 atoms, 120 k-points): 20 s on 16 vCPUs (AMD EPYC).", "r²SCAN+rVV10 single point (35 atoms, 120 k-points): 24 s on 16 vCPUs (AMD EPYC).", "Together these used 12 vCPU-minutes."]}}